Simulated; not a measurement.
{"formula": "C7H7ClN2", "space_group": "Cc", "property": "electric field gradients and quadrupole couplings", "method": {"name": "r²SCAN+rVV10", "program": "dft", "known_error": "In our tests on 74 crystals, 83 quadrupole couplings of various elements lay typically 10% from the measured ones, and within 25% four times in five, though small ones can be far off."}, "notes": ["The gradients are for atoms at rest. Vzz is the tensor's principal value of largest size. A coupling is the size of eQVzz/h, for the isotope's tabulated quadrupole moment Q (Stone, IAEA, INDC(NDS)-0833, 2021). A site's number counts its element's sites in the structure's order.", "Our tests had no ²H, and no ¹⁴N in a molecule. Where water or a CH₃, NH₃ or NH₄ group turns, a measured coupling is an average, and can be far smaller.", "The remaining notes are on the crystal's structure and ground state.", "In a crystal of molecules, the gap in r²SCAN+rVV10 was typically 35 to 45% narrower than by G₀W₀ in our tests."], "structure": {"cell": {"a": 5.598, "b": 15.18, "c": 8.051, "beta": 94.59}, "sites": [["C", "4a", 0, 0.0318, 0], ["C", "4a", 0.0318, 0.0589, 0.4786], ["C", "4a", 0.1617, 0.091, 0.9413], ["C", "4a", 0.2258, 0.0888, 0.3944], ["C", "4a", 0.3566, 0.0604, 0.8613], ["C", "4a", 0.3691, 0.3825, 0.0482], ["C", "4a", 0.3878, 0.0295, 0.337], ["H", "4a", 0.1004, 0.2045, 0.2883], ["H", "4a", 0.1364, 0.1611, 0.9579], ["H", "4a", 0.2595, 0.2195, 0.4731], ["H", "4a", 0.4039, 0.1949, 0.3006], ["H", "4a", 0.3501, 0.4443, 0.5644], ["H", "4a", 0.4825, 0.1067, 0.8147], ["H", "4a", 0.5355, 0.0543, 0.2712], ["N", "4a", 0.2352, 0.3374, 0.1101], ["N", "4a", 0.2509, 0.1821, 0.3619], ["Cl", "4a", 0.2372, 0.2913, 0.6816]], "relaxed_in": "r²SCAN+rVV10", "starting_structure": "a measured one from the Crystallography Open Database"}, "values": {"sites": {"C1": {"Vzz_1e21_V_per_m2": 3.27, "asymmetry": 0.37}, "C2": {"Vzz_1e21_V_per_m2": -1.77, "asymmetry": 0.05}, "C3": {"Vzz_1e21_V_per_m2": 3.25, "asymmetry": 0.04}, "C4": {"Vzz_1e21_V_per_m2": -2.89, "asymmetry": 0.36}, "C5": {"Vzz_1e21_V_per_m2": 3.73, "asymmetry": 0.14}, "C6": {"Vzz_1e21_V_per_m2": -3.56, "asymmetry": 0.02}, "C7": {"Vzz_1e21_V_per_m2": 2.79, "asymmetry": 0.27}, "H1": {"Vzz_1e21_V_per_m2": 2.45, "asymmetry": 0.03, "isotope": "2H", "quadrupole_coupling_size_MHz": 0.169, "highest_NQR_line_MHz": 0.128}, "H2": {"Vzz_1e21_V_per_m2": 2.84, "asymmetry": 0.04, "isotope": "2H", "quadrupole_coupling_size_MHz": 0.196, "highest_NQR_line_MHz": 0.149}, "H3": {"Vzz_1e21_V_per_m2": 2.15, "asymmetry": 0.06, "isotope": "2H", "quadrupole_coupling_size_MHz": 0.149, "highest_NQR_line_MHz": 0.114}, "H4": {"Vzz_1e21_V_per_m2": 2.55, "asymmetry": 0.06, "isotope": "2H", "quadrupole_coupling_size_MHz": 0.176, "highest_NQR_line_MHz": 0.135}, "H5": {"Vzz_1e21_V_per_m2": 2.8, "asymmetry": 0.05, "isotope": "2H", "quadrupole_coupling_size_MHz": 0.193, "highest_NQR_line_MHz": 0.147}, "H6": {"Vzz_1e21_V_per_m2": 2.78, "asymmetry": 0.05, "isotope": "2H", "quadrupole_coupling_size_MHz": 0.192, "highest_NQR_line_MHz": 0.147}, "H7": {"Vzz_1e21_V_per_m2": 2.79, "asymmetry": 0.07, "isotope": "2H", "quadrupole_coupling_size_MHz": 0.192, "highest_NQR_line_MHz": 0.148}, "N1": {"Vzz_1e21_V_per_m2": -7.84, "asymmetry": 0.2, "isotope": "14N", "quadrupole_coupling_size_MHz": 3.88, "highest_NQR_line_MHz": 3.1}, "N2": {"Vzz_1e21_V_per_m2": 3.02, "asymmetry": 0.17, "isotope": "14N", "quadrupole_coupling_size_MHz": 1.49, "highest_NQR_line_MHz": 1.18}, "Cl": {"Vzz_1e21_V_per_m2": -3.34, "asymmetry": 0.48, "Vzz_axis": "at 85° to the line to its nearest atom, an H", "isotope": "35Cl", "quadrupole_coupling_size_MHz": 6.59, "highest_NQR_line_MHz": 3.42}}}, "ground_state": {"method": "r²SCAN+rVV10", "program": "dft", "energy_above_hull_meV_per_atom": 229, "magnetic_order": "none"}, "notes_on_the_results": {"notes": ["By Löwdin's projections, Cl's p orbital along the axis of Vzz holds 1.95 electrons, and the two across it 1.86 each on average. These counts move charge from anions to cations, so they compare only between sites with like neighbours, and to about 0.03 electron. In our tests an imbalance of under 0.2 electron followed the gradient poorly."]}, "run_times": {"this_property": ["r²SCAN+rVV10 single point with electric field gradients (34 atoms, 128 k-points): 16 s on 16 vCPUs (AMD EPYC).", "r²SCAN+rVV10 single point (34 atoms, 128 k-points): 31 s on 16 vCPUs (Intel Xeon).", "Together these used 13 vCPU-minutes."]}}